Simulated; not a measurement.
{"formula": "C24H20FeN10O2", "space_group": "P-1", "property": "electric field gradients and quadrupole couplings", "method": {"name": "r²SCAN+rVV10", "program": "dft", "known_error": "In our tests on 74 crystals, none a known magnet or with a U, 83 quadrupole couplings lay typically 10% from the measured ones, but small ones can be far off, and in four salts with nearly degenerate d orbitals Fe's Mössbauer splittings were mostly 1.6 to 3 times too large."}, "notes": ["The gradients are for atoms at rest. Vzz is the tensor's principal value of largest size. A coupling is the size of eQVzz/h, for the isotope's tabulated quadrupole moment Q (Stone, IAEA, INDC(NDS)-0833, 2021). A site's number counts its element's sites in the structure's order.", "The gradients are those of the magnetic state, whose order, uneven filling of the orbitals or slight distortion can give a site a gradient or an asymmetry that the structure's symmetry forbids. Where it makes a site's atoms differ, the largest is given. An NQR line leaves out the hyperfine field of that order, which would split it.", "Our tests had no ²H, and no ¹⁴N in a molecule. Where water or a CH₃, NH₃ or NH₄ group turns, a measured coupling is an average, and can be far smaller.", "The remaining notes are on the crystal's structure and ground state.", "Without a U, the gap in r²SCAN+rVV10 of a compound with moments on an open d shell can be several times too narrow.", "r²SCAN+rVV10 can choose the wrong magnetic order, or give one to a crystal that really has none."], "caution": "Some of these results are doubtful; see the notes after them.", "structure": {"cell": {"a": 7.884, "b": 8.523, "c": 9.549, "alpha": 101.79, "beta": 106.03, "gamma": 100.29}, "sites": [["Fe", "1a", 0, 0, 0], ["C", "2i", 0.0095, 0.5705, 0.5631], ["C", "2i", 0.06, 0.1744, 0.3365], ["C", "2i", 0.0725, 0.2995, 0.4594], ["C", "2i", 0.1102, 0.5824, 0.7127], ["C", "2i", 0.1159, 0.7128, 0.8283], ["C", "2i", 0.2726, 0.5505, 0.2018], ["C", "2i", 0.3274, 0.7727, 0.403], ["C", "2i", 0.3727, 0.1412, 0.792], ["C", "2i", 0.3716, 0.4683, 0.2923], ["C", "2i", 0.4278, 0.6995, 0.5017], ["C", "2i", 0.417, 0.0114, 0.1543], ["C", "2i", 0.4501, 0.5419, 0.4478], ["O", "2i", 0.0218, 0.1966, 0.9057], ["N", "2i", 0.0286, 0.8319, 0.807], ["N", "2i", 0.2488, 0.6998, 0.2551], ["N", "2i", 0.2846, 0.051, 0.0989], ["N", "2i", 0.3058, 0.2536, 0.7993], ["N", "2i", 0.4311, 0.0093, 0.7687], ["H", "2i", 0.0846, 0.7695, 0.1559], ["H", "2i", 0.1255, 0.223, 0.8682], ["H", "2i", 0.1269, 0.0755, 0.352], ["H", "2i", 0.1501, 0.2954, 0.571], ["H", "2i", 0.1828, 0.4907, 0.7415], ["H", "2i", 0.1917, 0.7219, 0.9445], ["H", "2i", 0.2072, 0.4922, 0.0816], ["H", "2i", 0.3073, 0.894, 0.445], ["H", "2i", 0.3812, 0.3469, 0.239], ["H", "2i", 0.4841, 0.7646, 0.62]], "relaxed_in": "r²SCAN+rVV10", "starting_structure": "a measured one from the Crystallography Open Database"}, "values": {"sites": {"Fe": {"Vzz_1e21_V_per_m2": 15.0, "asymmetry": 0.13}, "C1": {"Vzz_1e21_V_per_m2": 3.16, "asymmetry": 0.35}, "C2": {"Vzz_1e21_V_per_m2": 2.77, "asymmetry": 0.77}, "C3": {"Vzz_1e21_V_per_m2": 2.99, "asymmetry": 0.13}, "C4": {"Vzz_1e21_V_per_m2": 2.98, "asymmetry": 0.09}, "C5": {"Vzz_1e21_V_per_m2": 2.85, "asymmetry": 0.78}, "C6": {"Vzz_1e21_V_per_m2": 3.12, "asymmetry": 0.68}, "C7": {"Vzz_1e21_V_per_m2": 2.94, "asymmetry": 0.64}, "C8": {"Vzz_1e21_V_per_m2": -2.77, "asymmetry": 0.06}, "C9": {"Vzz_1e21_V_per_m2": 3.03, "asymmetry": 0.11}, "C10": {"Vzz_1e21_V_per_m2": 2.97, "asymmetry": 0.06}, "C11": {"Vzz_1e21_V_per_m2": -2.75, "asymmetry": 0.22}, "C12": {"Vzz_1e21_V_per_m2": 3.34, "asymmetry": 0.37}, "O": {"Vzz_1e21_V_per_m2": -12.3, "asymmetry": 0.66, "isotope": "17O", "quadrupole_coupling_size_MHz": 7.63, "highest_NQR_line_MHz": 2.14}, "N1": {"Vzz_1e21_V_per_m2": -7.18, "asymmetry": 0.18, "Vzz_axis": "at 58° to its shortest bond (to C)", "isotope": "14N", "quadrupole_coupling_size_MHz": 3.55, "highest_NQR_line_MHz": 2.83}, "N2": {"Vzz_1e21_V_per_m2": -8.28, "asymmetry": 0.24, "Vzz_axis": "at 59° to its shortest bond (to C)", "isotope": "14N", "quadrupole_coupling_size_MHz": 4.09, "highest_NQR_line_MHz": 3.32}, "N3": {"Vzz_1e21_V_per_m2": -2.57, "asymmetry": 0.97, "Vzz_axis": "towards a neighbouring C", "isotope": "14N", "quadrupole_coupling_size_MHz": 1.27, "highest_NQR_line_MHz": 1.26}, "N4": {"Vzz_1e21_V_per_m2": -3.83, "asymmetry": 0.55, "Vzz_axis": "towards a neighbouring C", "isotope": "14N", "quadrupole_coupling_size_MHz": 1.89, "highest_NQR_line_MHz": 1.68}, "N5": {"Vzz_1e21_V_per_m2": 7.94, "asymmetry": 0.36, "Vzz_axis": "at 26° to its shortest bond (to C)", "isotope": "14N", "quadrupole_coupling_size_MHz": 3.92, "highest_NQR_line_MHz": 3.3}, "H1": {"Vzz_1e21_V_per_m2": 2.39, "asymmetry": 0.15, "isotope": "2H", "quadrupole_coupling_size_MHz": 0.165, "highest_NQR_line_MHz": 0.13}, "H2": {"Vzz_1e21_V_per_m2": 3.17, "asymmetry": 0.12, "isotope": "2H", "quadrupole_coupling_size_MHz": 0.219, "highest_NQR_line_MHz": 0.171}, "H3": {"Vzz_1e21_V_per_m2": 2.85, "asymmetry": 0.08, "isotope": "2H", "quadrupole_coupling_size_MHz": 0.197, "highest_NQR_line_MHz": 0.152}, "H4": {"Vzz_1e21_V_per_m2": 2.73, "asymmetry": 0.08, "isotope": "2H", "quadrupole_coupling_size_MHz": 0.189, "highest_NQR_line_MHz": 0.145}, "H5": {"Vzz_1e21_V_per_m2": 2.75, "asymmetry": 0.08, "isotope": "2H", "quadrupole_coupling_size_MHz": 0.19, "highest_NQR_line_MHz": 0.146}, "H6": {"Vzz_1e21_V_per_m2": 2.84, "asymmetry": 0.08, "isotope": "2H", "quadrupole_coupling_size_MHz": 0.196, "highest_NQR_line_MHz": 0.151}, "H7": {"Vzz_1e21_V_per_m2": 2.78, "asymmetry": 0.08, "isotope": "2H", "quadrupole_coupling_size_MHz": 0.192, "highest_NQR_line_MHz": 0.148}, "H8": {"Vzz_1e21_V_per_m2": 2.83, "asymmetry": 0.07, "isotope": "2H", "quadrupole_coupling_size_MHz": 0.195, "highest_NQR_line_MHz": 0.15}, "H9": {"Vzz_1e21_V_per_m2": 2.83, "asymmetry": 0.07, "isotope": "2H", "quadrupole_coupling_size_MHz": 0.196, "highest_NQR_line_MHz": 0.15}, "H10": {"Vzz_1e21_V_per_m2": 2.97, "asymmetry": 0.07, "isotope": "2H", "quadrupole_coupling_size_MHz": 0.205, "highest_NQR_line_MHz": 0.158}}}, "ground_state": {"method": "r²SCAN+rVV10", "program": "dft", "energy_above_hull_meV_per_atom": 235, "magnetic_order": "antiferromagnetic"}, "notes_on_the_results": {"notes": ["By Löwdin's projections, N1's p orbital along the axis of Vzz holds 1.57 electrons, and the two across it 1.19 each on average; N2's p orbital along the axis of Vzz holds 1.55 electrons, and the two across it 1.17 each on average; N5's p orbital along the axis of Vzz holds 1.13 electrons, and the two across it 1.49 each on average. These counts move charge from anions to cations, so they compare only between sites with like neighbours, and to about 0.03 electron. In our tests such counts followed large changes of a gradient, but not always those of about 10%.", "Where the asymmetry is near 1, Vzz's sign and axis say little.", "The remaining notes are on the crystal's structure and ground state.", "Its volume ends 7% smaller than in the measured structure from which it began. The calculation leaves out thermal and zero-point expansion."]}, "run_times": {"this_property": ["r²SCAN+rVV10 single point with electric field gradients (114 atoms, 48 k-points, spin-polarised): 4.1 min on 32 vCPUs (Intel Xeon).", "r²SCAN+rVV10 single point (114 atoms, 48 k-points, spin-polarised): 4.8 min on 32 vCPUs (Intel Xeon).", "Together these used 4.7 vCPU-hours."]}}